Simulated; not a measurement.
{"material": "amorphous Si₄₄Ge₂₂S₃₄", "nominal_atomic_percent": {"Ge": 22.0, "S": 34.0, "Si": 44.0}, "how_its_cells_were_made": "A learned potential (a NEP) cooled 6 melts of about 100 atoms (starting temperature 1200 K) at 0.7 K/ps, under 0.3 GPa, and another, PET-MAD, annealed them. VASP, in r²SCAN+rVV10 without spin, then relaxed each glass's atoms and volume at 0 K. The melts were cooled under a load, which was chosen to bring six trial glasses near their measured densities. So fast a quench leaves more disorder than a real glass has, and the composition may really crystallise or unmix.", "cell": "Number 1 of 6. One cell's values scatter about the glass's.", "atoms_in_the_cell": {"Ge": 22, "S": 34, "Si": 44}, "structure": {"method": "A learned potential's quench, last relaxed in r²SCAN+rVV10 by our DFT code.", "cubic_cell_side_angstrom": 13.004, "positions_angstrom": {"Ge": [[11.67, 7.3, 0.93], [6.27, 11.65, 1.25], [8.29, 7.24, 10.73], [5.1, 11.26, 5.74], [8.05, 12.35, 10.9], [11.98, 1.57, 0.63], [7.1, 10.5, 4.62], [4.29, 2.49, 7.49], [3.83, 1.13, 9.57], [9.81, 4.37, 8.47], [7.12, 8.3, 3.48], [0.36, 3.13, 3.55], [11.94, 6.5, 3.33], [6.28, 9.16, 1.29], [11.27, 5.28, 12.44], [11.68, 4.6, 6.79], [7.69, 3.22, 8.66], [5.18, 0.78, 5.71], [10.81, 2.6, 9.97], [9.16, 1.43, 11.54], [2.63, 7.9, 12.64], [8.2, 9.36, 6.49]], "S": [[12.15, 10.15, 5.96], [1.93, 12.25, 5.14], [1.4, 3.28, 11.36], [5.82, 5.01, 3.94], [2.29, 9.06, 6.77], [4.97, 8.54, 10.95], [3.32, 2.44, 3.51], [12.76, 0.96, 2.89], [5.08, 5.58, 9.41], [10.14, 11.47, 0.84], [0.29, 12.3, 12.0], [9.16, 10.49, 8.16], [10.73, 3.64, 1.05], [3.29, 1.46, 0.23], [5.04, 7.57, 6.2], [0.68, 10.23, 2.21], [4.27, 4.92, 1.09], [4.47, 12.2, 2.56], [2.66, 5.79, 4.42], [7.54, 1.22, 5.69], [1.16, 3.93, 1.61], [8.23, 5.78, 1.09], [9.4, 8.53, 3.06], [10.9, 9.66, 10.99], [8.39, 5.81, 5.65], [6.51, 2.12, 2.26], [3.08, 10.32, 12.75], [9.92, 2.82, 4.14], [0.99, 9.55, 9.83], [5.82, 3.28, 11.97], [1.93, 5.42, 8.29], [11.95, 7.19, 9.38], [11.33, 12.34, 9.24], [10.21, 12.14, 4.35]], "Si": [[5.81, 4.39, 7.75], [1.24, 7.3, 3.86], [0.41, 11.81, 6.59], [1.43, 11.34, 8.72], [12.84, 5.32, 8.77], [4.22, 6.11, 2.94], [0.34, 3.0, 6.05], [10.71, 1.07, 8.14], [8.02, 8.82, 12.57], [7.61, 11.89, 8.62], [6.21, 7.41, 9.59], [5.91, 12.29, 12.0], [7.77, 0.39, 2.06], [4.02, 8.21, 1.65], [1.54, 1.96, 9.67], [8.81, 5.32, 12.03], [12.53, 4.05, 10.71], [11.31, 4.14, 3.08], [1.97, 3.33, 7.68], [9.48, 7.38, 6.66], [0.52, 8.86, 0.51], [5.52, 10.88, 8.01], [11.58, 6.83, 5.76], [9.75, 0.6, 0.76], [12.26, 0.95, 6.39], [3.69, 11.73, 9.18], [9.33, 7.7, 1.12], [6.24, 8.65, 7.64], [4.87, 1.39, 11.74], [2.95, 10.33, 5.1], [11.16, 1.04, 4.35], [6.25, 5.83, 5.87], [9.86, 6.77, 8.94], [4.39, 10.65, 11.13], [8.15, 12.59, 4.22], [9.33, 10.67, 12.03], [7.78, 3.3, 11.13], [12.92, 10.19, 11.62], [2.39, 9.17, 3.03], [3.15, 3.18, 1.51], [8.31, 1.0, 7.79], [0.42, 8.4, 5.82], [4.97, 1.12, 3.33], [0.28, 12.94, 9.96]]}}, "density": {"method": "The volume that VASP's r²SCAN+rVV10 gave after the learned potential's quench.", "known_error": "It was about 4% under the measured density in 32 chalcogenide glasses and films.", "g_per_cm3": 2.96}, "thermal_conductivity": {"method": "Calculated by the harmonic theory of Allen and Feldman, in r²SCAN+rVV10 without spin, by our plane-wave PAW DFT code. That relaxed the cell's atoms again at its volume, to 0.003 eV/Å, and found its force constants by perturbation theory, at 300 eV and Γ. They were interpolated to 4×4×4 wavevectors, with the long-ranged forces of the Born charges. A mode's diffusivity sums its couplings to the others by the heat flux, and we gave that sum's delta function a Gaussian's standard deviation of 0.78 meV, which is four spacings of the lower half of the modes. The modes have Bose–Einstein statistics, and the structure is frozen at every temperature. Anharmonicity, the long free paths of sound waves, any electrons' heat and a film's interfaces are left out.", "known_error": "It usually reads low, and it failed its check on changes. For about 35 chalcogenide glasses and films at room temperature, it gave a median of about 0.75 of the measured value, and 0.6 to 1.15 for eight in ten. Most bulk selenides read about 0.7, as did Ge₂Sb₂Te₅, the best-measured film, while one laboratory's films and two Te-rich glasses mostly read high. It followed the changes among bulk Ge–Ga–Se glasses, but among like tellurides it did worse than assuming none. Other temperatures are unchecked, and many such glasses soften or crystallise below 600 K.", "at_300_k_w_per_m_k": 0.375, "along_x_y_and_z_at_300_k_w_per_m_k": [0.375, 0.375, 0.375], "by_temperature_w_per_m_k": {"100 K": 0.28, "150 K": 0.328, "200 K": 0.352, "250 K": 0.366, "300 K": 0.375, "400 K": 0.385, "500 K": 0.389, "600 K": 0.392}}, "dielectric_response": {"method": "Perturbation theory in r²SCAN+rVV10 by our DFT code, on one shifted k-point, with the ions' part from the harmonic modes at Γ. One soft mode can dominate that part in a cell.", "known_error": "These weren't checked against measurements, and defect levels in a quenched cell's gap can inflate them. In 99 chalcogenide cells the electronic constant was a median 6% above that of a method in VASP, and the static one 9%. In this cell, the program warned that the k-points may be too few for this response.", "electronic_dielectric_constant": 10.7, "static_dielectric_constant": 13.2, "mean_born_charges_e": {"Ge": 0.41, "S": -1.88, "Si": 1.25}}, "run_times": ["r²SCAN+rVV10 relaxation, perturbation theory with a field and Allen–Feldman sums in our DFT code (100 atoms): 427 s on 16 vCPUs (AMD EPYC)."]}